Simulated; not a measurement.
{"formula": "RbCd2F6", "space_group": "P-31m", "property": "orbital make-up of the electronic states", "method": {"name": "r²SCAN, with Löwdin's projections of the states", "program": "our DFT code", "known_error": "In our tests on 61 crystals, our DFT code and VASP agreed within 0.05 eV on a centre and 1 point on a share nine times in ten, but another choice of orbitals often changes a share by 10 to 60% of itself, and typically moves a centre by 0.1 eV, or by 0.3 for an early metal's d and 0.7 for a metal's p."}, "notes": ["Our DFT code projects the states on free atoms' orbitals, made orthogonal by Löwdin's method, and our own script averages over energy, so counts and shares are approximate.", "A shell's centre is the mean energy of the middle 80% of its filled states, over all its element's atoms, and its marks are the means around their 10% and 90% points. Its count includes its share of the bonds, so a formally empty shell has one too.", "What a shell has below the lowest energy that is counted, as in the 2s bands of N, O and F, is left out, so its count can be short.", "In our tests against measurement (in arXiv:1505.05245 and arXiv:2007.11150), r²SCAN put the d states of Zn and Cd 1.6 to 3.2 eV too high.", "Energies are from the Fermi level, and states are counted down to −12 eV, or −17 for Rb 4p and Cd 4d. A shell may have gaps between its marks, so its centre is a mean and needn't be a level. Weight in a distant band can pull a mark far out, and the centre too.", "Densities of states are of both spins, and are converged to about 5%, except beside narrow peaks and in dips. Those at the Fermi level are averaged over about 0.1 eV, so beside a steep edge they take in its tail.", "The empty d shell of Rb isn't projected on, though those of Ca, Sr and Ba are. So the other atoms' figures take in part of that weight, and can read up to about a fifth higher than they would beside one of those three.", "The rest of the states lies in shells that aren't named, such as most elements' outer s, or in no orbital, as between the atoms. Most metals' empty p shells aren't projected on, so their neighbours' counts and shares take in part of that weight.", "These states are calculated without spin–orbit coupling, which would split Rb 4p.", "The remaining notes are on the crystal's structure and ground state.", "r²SCAN can give a metal moments that are too large, or that the real one lacks, and can choose the wrong order."], "caution": "The crystal's structure or ground state is in some doubt; see the notes after the results.", "structure": {"cell": {"a": 5.887, "c": 5.829}, "sites": [["Rb", "1a", 0, 0, 0], ["Cd", "2d", "1/3", "2/3", 0.5], ["F", "6k", 0.381, 0, 0.2996]], "relaxed_in": "r²SCAN", "starting_structure": "a calculated one from the Alexandria database"}, "values": {"filled_shells": {"Rb 4p": {"electrons_per_atom": 6.0, "centre_eV": -6.88, "lower_mark_eV": -6.9, "upper_mark_eV": -6.6}, "Cd 4d": {"electrons_per_atom": 9.8, "centre_eV": -5.26, "lower_mark_eV": -5.9, "upper_mark_eV": -2.8}, "F 2p": {"electrons_per_atom": 5.7, "centre_eV": -1.68, "lower_mark_eV": -4.0, "upper_mark_eV": -0.6}}, "states_at_the_fermi_level_per_eV_per_atom": 0.5, "mean_states_per_eV_per_atom_in_ranges_from_the_fermi_level": {"−1.5 to 0 eV": 1.5, "−0.3 to 0 eV": 0.36, "0 to 0.3 eV": 0.37, "0 to 1.5 eV": 0.074}, "shares_at_the_fermi_level_percent": {"F 2p": 79, "Cd 4d": 20, "the rest": 1}, "states_at_the_fermi_level_per_eV_per_atom_of_its_element": {"Cd 4d": 0.45, "F 2p": 0.59}}, "ground_state": {"method": "r²SCAN", "program": "our DFT code", "energy_above_hull_meV_per_atom": 92, "magnetic_order": "ferromagnetic", "kind_of_order_is_decided_in_this_method": false}, "notes_on_the_results": {"notes": ["Within 1.5 eV of the Fermi level the density of states, per eV and atom and averaged over about 0.1 eV, is highest (4.29) at −1.25 eV. It stays above half of that from −1.43 to −1.07 eV. Within 1.5 eV of the Fermi level it is lowest (0.000) at the upper end of that range.", "The remaining notes are on the crystal's structure and ground state.", "The magnetic order is undecided, since a rougher run with opposed spins, which are slight within the atomic spheres, ended near or below parallel spins and wasn't followed up.", "The crystal's carriers and moments are those of holes in its anions' p bands. A functional without exact exchange spreads such holes too far, and so can a hybrid on the same symmetric structure. A real crystal would probably trap them, on single anions or in bonds between two, and not be a magnetic metal."]}, "run_times": {"this_property": ["Our DFT code, r²SCAN single point with density of states (9 atoms, 294 k-points, 1,859-point k-mesh for the density of states, spin-polarised): 42 s on 16 vCPUs (Intel Xeon)."]}}